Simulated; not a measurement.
{"material": "amorphous Ga₂O₃", "defect": "W in place of Ga", "method": "These results are calculated by density functional theory, in the hybrid HSE06 unless a key names another functional. The film is modelled by 6 periodic cells, with no surface, which were chosen from 8 for a low energy and a wide gap. First the learned potential PET-MAD-S 1.6 quenched them from the melt at about 50 K/ps, with springs to keep hot anions from pairing. r²SCAN then aged each by keeping whichever of over 100 local disturbances lowered it, and r²SCAN+rVV10 relaxed it to zero stress. Plain r²SCAN then relaxed its atoms once more. Each site is a random Ga atom of a cell. The film only relaxes about the defect, and isn't melted or annealed with it, so an impurity that was there during growth may be bonded otherwise. Our plane-wave PAW DFT code relaxed each charge at fixed volume and spin, first in r²SCAN (500 eV) from distorted starts and from the neighbouring charges' structures, and then in HSE06 (450 eV) from the best of those, at the k-point (¼, ¼, ¼), with Γ too for the band edges. Spin–orbit coupling and zero-point motion are left out. Charged cells have Kumagai and Oba's correction, and vertical levels that of Gake et al., both in our own code, with the film's dielectric constants from perturbation theory in r²SCAN, at Γ in one to three of its cells.", "known_error": "In our tests, mostly on vacancies, H and main-group guests in oxides and nitrides, a site's thermodynamic level in HSE06 moved by 0.05 eV in VASP at the same structures (root mean square), by 0.2 in a cell four times as large, and by 0.2 with 60% more starts, which moved a mean of six sites by 0.1. Most hardly moved, and a few by 1 eV or more. Those starts moved HSE06's vertical levels by 0.4 eV, and formation energies in both HSE06 and r²SCAN by 0.2, apart from two sites in Si₃N₄. Where we compared them, HSE06's gaps of such cells lay from about 1.5 eV under measured ones (SiO₂ and AlN) to about 1 over (Nb₂O₅), so whether a level near an edge is in a real film's gap isn't settled.", "check_against_measurements": "In HSE06, eleven vertical levels in amorphous oxides were 0.9 eV from measured absorption, photoemission and detrapping energies (root mean square), which misses our bar of 0.6, though an absorption also has the attraction that these leave out. The error in a change was 1.2 eV, against 2.1 for predicting none. HSE06's thermodynamic levels in two silicate glasses failed against redox potentials in melts: under 80% of pairs were in order, and changes were worse than predicting none. A melt compensates each charge and these cells don't, and the errors follow the defect's charge, by about 1 eV for each unit.", "definitions": "A level is the Fermi level at which two relaxed charges are equal in energy, whatever barrier lies between them. A vertical level keeps the atoms of its first charge, and has no attraction between electron and hole. Each method's edges are its own highest filled and lowest empty levels of the same cell with nothing added. They can be tail states, and they and the film's own traps can lie on the miscoordinated atoms that a fast quench leaves. U is the level at which a charge gains an electron less that at which it loses one. It is given only at sites where every carrier is on or beside the defect, and the spin on the W changes in both steps with no bond between anions made or broken, so its mean needn't be the difference of the mean levels. A carrier counts as spread if under about half of it lies in a sphere of 15 atoms' volume. So small a cell can't hold a shallow, hydrogen-like state. A state with no unpaired electron is spin-restricted. Each method has its own state of each charge, which is the lowest that it found, except that one with a spread carrier has to be 0.7 eV lower to count, and one with a carrier trapped elsewhere 0.5 eV. Charges that weren't tried can be lower, as the film itself can trap further carriers. A bond is any contact within 0.45 Å of the covalent radii's sum that no third atom bridges at over 80°. Formation energies have the Fermi level at the method's own valence edge, and exchange atoms with bcc W and α-Ga. They leave out what the glass itself gained, where undoing the defect shows a gain. If the W held all the change, its formal valence would be the charge plus 3. An atom's spin or share is that in its Voronoi cell.", "charges_tried": ["+3", "+2", "+1", "0", "−1"], "site": "3 of 6", "place_angstrom": [2.98, 9.05, 2.95], "bonds_of_the_Ga_that_was_there_in_r2scan": "O at 1.87, O at 1.89, O at 2.00, O at 2.01, O at 2.01, O at 2.06 Å", "the_host_cells_atoms_by_number_of_bonds_in_r2scan": {"Ga": {"4": 22, "5": 18, "6": 2}, "O": {"2": 3, "3": 56, "4": 4}}, "structure_before_relaxing_made_from_the_r2scan_host": {"lattice_angstrom": [[10.806, -0.07, -0.035], [-0.07, 10.583, -0.112], [-0.035, -0.112, 10.745]], "positions_angstrom": {"Ga1": [9.25, 9.66, 7.67], "Ga2": [9.23, 6.94, 7.1], "Ga3": [9.33, 4.71, 9.43], "Ga4": [7.07, 9.95, 10.01], "Ga5": [5.19, 6.93, 9.35], "Ga6": [3.52, 6.32, 3.69], "Ga7": [4.7, 2.98, 5.58], "Ga8": [5.3, 7.41, 1.64], "Ga9": [4.58, 8.32, 5.96], "Ga10": [6.98, 2.64, 0.25], "Ga11": [6.96, 1.22, 7.16], "Ga12": [1.47, 4.55, 2.58], "Ga13": [0.19, 9.32, 2.29], "Ga14": [6.44, 6.15, 4.71], "Ga15": [2.56, 6.43, 0.53], "Ga16": [10.35, 1.29, 6.19], "Ga17": [8.07, 5.56, 0.99], "Ga18": [10.37, 1.89, 3.12], "Ga19": [6.03, 4.12, 8.46], "Ga20": [1.74, 10.31, -0.12], "Ga21": [2.32, 7.9, 8.3], "Ga22": [1.24, 3.4, 8.19], "Ga23": [3.61, 5.46, 6.91], "Ga24": [7.68, 8.98, 5.11], "Ga25": [8.5, 3.92, 6.48], "Ga26": [1.06, 5.81, 5.72], "Ga27": [9.66, 6.29, 3.71], "Ga28": [7.96, 0.65, 2.39], "Ga29": [4.7, 3.48, 2.39], "Ga30": [4.65, 10.1, 8.8], "Ga31": [5.39, 0.29, 4.36], "Ga32": [8.11, 8.37, 2.28], "Ga33": [7.47, 3.68, 3.42], "Ga34": [2.36, 1.11, 4.75], "Ga35": [1.15, 9.05, 5.66], "Ga36": [2.24, 0.47, 7.78], "Ga37": [9.81, 0.41, 0.25], "Ga38": [1.0, 3.13, 0.18], "Ga39": [4.85, 0.37, 1.41], "Ga40": [10.54, 7.56, 10.1], "Ga41": [3.93, 2.06, 10.05], "O42": [7.3, 3.02, 7.6], "O43": [4.03, 2.16, 1.29], "O44": [7.8, 7.31, 4.15], "O45": [8.97, 5.25, 7.72], "O46": [2.43, 10.4, 5.97], "O47": [5.88, 9.41, 5.22], "O48": [7.6, 4.71, 5.08], "O49": [1.52, 7.55, 6.65], "O50": [6.42, -0.01, 8.35], "O51": [4.71, 4.01, 7.12], "O52": [0.65, 1.14, 10.65], "O53": [0.64, 2.98, 2.08], "O54": [6.47, 5.82, 8.82], "O55": [2.88, 5.59, 5.24], "O56": [3.67, 0.01, 10.57], "O57": [6.49, 3.72, 1.75], "O58": [2.41, 3.07, 9.69], "O59": [0.94, 1.73, 7.51], "O60": [1.57, 7.26, 9.98], "O61": [0.52, 1.32, 4.57], "O62": [8.13, 8.39, 6.76], "O63": [10.63, 9.95, 6.46], "O64": [3.3, 4.61, 2.74], "O65": [6.13, 0.89, 2.8], "O66": [9.85, 7.72, 2.46], "O67": [3.65, 0.28, 3.68], "O68": [5.66, 8.67, 9.78], "O69": [8.1, 9.8, 3.56], "O70": [9.49, 6.14, 10.61], "O71": [8.54, 1.73, 0.84], "O72": [4.73, 9.13, 1.98], "O73": [5.32, 6.62, 6.1], "O74": [4.41, 6.54, 0.26], "O75": [7.93, 4.1, 10.45], "O76": [6.15, 0.88, 0.12], "O77": [3.61, 6.48, 8.43], "O78": [10.01, 7.96, 8.4], "O79": [10.68, 3.52, 9.43], "O80": [7.88, 9.71, 0.99], "O81": [1.64, 4.89, 7.27], "O82": [8.57, 0.55, 6.6], "O83": [5.33, 6.34, 3.2], "O84": [2.98, 2.71, 5.21], "O85": [10.66, 9.24, 0.26], "O86": [1.43, 5.0, 0.78], "O87": [1.9, 9.82, 1.63], "O88": [10.09, 0.29, 2.22], "O89": [3.86, 1.15, 8.33], "O90": [1.13, 9.03, 3.87], "O91": [0.55, 5.44, 3.86], "O92": [7.11, 7.12, 1.27], "O93": [5.56, 3.56, 4.05], "O94": [5.72, 1.45, 5.79], "O95": [3.53, 8.1, 4.49], "O96": [8.68, 5.05, 2.66], "O97": [2.68, 7.2, 2.23], "O98": [8.57, 2.17, 3.53], "O99": [9.99, 3.09, 6.06], "O100": [3.92, 8.87, 7.59], "O101": [8.78, 10.36, 9.31], "O102": [1.69, 9.66, 8.81], "O103": [5.48, 3.07, 9.85], "O104": [10.1, 6.5, 5.55], "W105": [2.98, 9.05, 2.95]}}, "gap_in_hse06_ev": 3.79, "gap_in_r2scan_ev": 2.62, "levels": [{"charges": "+3/+2", "above_valence_edge_in_hse06_ev": 2.99, "below_conduction_edge_in_hse06_ev": 0.8, "above_valence_edge_in_r2scan_ev": 2.31}, {"charges": "+2/+1", "above_valence_edge_in_hse06_ev": 3.46, "below_conduction_edge_in_hse06_ev": 0.33, "above_valence_edge_in_r2scan_ev": 2.74}, {"charges": "+1/0", "above_valence_edge_in_hse06_ev": 4.35, "below_conduction_edge_in_hse06_ev": -0.56, "above_valence_edge_in_r2scan_ev": 3.63, "notes_on_hse06": ["Here it lies above the conduction edge, so charge 0 is at best metastable."]}, {"charges": "0/−1", "above_valence_edge_in_hse06_ev": 4.35, "below_conduction_edge_in_hse06_ev": -0.56, "above_valence_edge_in_r2scan_ev": 3.15, "notes_on_hse06": ["Here it lies above the conduction edge, so charge −1 is at best metastable."]}], "vertical_levels": [{"from_charge": "+3", "to_charge": "+2", "above_valence_edge_in_hse06_ev": 3.87, "below_conduction_edge_in_hse06_ev": -0.08, "notes_on_hse06": ["Here it lies within the conduction band."]}, {"from_charge": "+2", "to_charge": "+3", "above_valence_edge_in_hse06_ev": 1.23, "below_conduction_edge_in_hse06_ev": 2.56}, {"from_charge": "+1", "to_charge": "+2", "above_valence_edge_in_hse06_ev": 2.2, "below_conduction_edge_in_hse06_ev": 1.59}, {"from_charge": "0", "to_charge": "+1", "above_valence_edge_in_hse06_ev": 3.32, "below_conduction_edge_in_hse06_ev": 0.47}, {"from_charge": "−1", "to_charge": "0", "above_valence_edge_in_hse06_ev": 2.61, "below_conduction_edge_in_hse06_ev": 1.18}], "u_by_charge_in_hse06_ev": {"+2": 0.47, "+1": 0.88, "0": 0.0}, "states_in_hse06": [{"charge": "+3", "unpaired_electrons": 0, "lowest_of_the_charges_tried_at_fermi_levels": "below 2.99 eV", "formation_energy_in_r2scan_ev": -5.62, "correction_included_in_hse06_ev": 1.55, "bonds_of_the_added_W": "O at 1.79, O at 1.79, O at 1.92, O at 1.93, O at 2.00, O at 2.14 Å", "unpaired_electrons_tried_in_either_method": [0], "starts": {"HSE06": 1, "r²SCAN": 9}, "largest_force_ev_per_angstrom": 0.028, "relaxed_positions_of_atoms_that_moved_over_0.15_angstrom": {"Ga6": [4.04, 5.34, 4.12], "Ga7": [4.51, 2.88, 5.8], "Ga8": [5.32, 7.25, 1.71], "Ga9": [4.75, 8.22, 6.08], "Ga14": [6.67, 6.3, 4.7], "Ga15": [2.6, 6.36, 0.34], "Ga16": [10.2, 1.12, 6.09], "Ga17": [8.21, 5.74, 0.98], "Ga22": [0.45, 3.33, 7.75], "Ga23": [3.18, 5.1, 7.32], "Ga24": [7.79, 9.3, 5.26], "Ga27": [9.74, 6.42, 3.71], "Ga29": [4.67, 3.27, 2.43], "Ga33": [7.76, 3.76, 3.29], "Ga38": [1.02, 3.19, 0.03], "Ga41": [3.89, 2.29, 10.03], "O44": [7.99, 7.44, 4.15], "O51": [4.54, 3.91, 7.32], "O55": [2.97, 5.62, 5.51], "O56": [3.67, -0.37, 10.67], "O57": [6.46, 3.54, 1.97], "O58": [2.42, 3.24, 9.65], "O59": [0.71, 1.56, 7.53], "O63": [10.38, 9.82, 6.29], "O67": [3.56, 0.18, 3.76], "O72": [4.64, 9.0, 2.11], "O73": [5.54, 6.6, 6.05], "O75": [7.9, 4.19, 10.6], "O79": [10.51, 3.49, 9.39], "O81": [1.32, 4.84, 7.23], "O82": [8.38, 0.45, 6.4], "O84": [2.78, 2.64, 5.46], "O89": [3.82, 1.12, 8.53], "O91": [0.65, 5.59, 3.83], "O93": [5.07, 3.74, 4.25], "O95": [3.54, 8.22, 4.59], "O96": [8.83, 5.15, 2.61], "O99": [9.9, 2.99, 6.35], "W105": [2.95, 8.8, 3.01]}}, {"charge": "+2", "unpaired_electrons": 1, "carriers": "on or beside the defect", "lowest_of_the_charges_tried_at_fermi_levels": "above 2.99 eV and below 3.46 eV", "formation_energy_in_r2scan_ev": -3.31, "correction_included_in_hse06_ev": 0.91, "bonds_of_the_added_W": "O at 1.80, O at 1.89, O at 1.97, O at 2.03, O at 2.04, O at 2.10 Å", "atoms_with_most_spin": [{"atom": "W105", "spin": 0.74}], "unpaired_electrons_tried_in_either_method": [1], "starts": {"HSE06": 2, "r²SCAN": 10}, "largest_force_ev_per_angstrom": 0.008, "relaxed_positions_of_atoms_that_moved_over_0.15_angstrom": {"Ga6": [3.63, 6.0, 3.62], "Ga9": [4.74, 8.37, 6.12], "Ga14": [6.54, 6.29, 4.76], "Ga24": [7.8, 9.28, 5.24], "Ga29": [4.72, 3.31, 2.36], "Ga41": [3.93, 2.26, 10.01], "O55": [2.93, 5.75, 5.24], "O56": [3.66, -0.36, 10.66], "O64": [3.28, 4.44, 2.69], "O82": [8.43, 0.4, 6.43], "O89": [3.82, 1.12, 8.53], "O95": [3.58, 8.31, 4.62]}}, {"charge": "+1", "unpaired_electrons": 2, "carriers": "on or beside the defect", "lowest_of_the_charges_tried_at_fermi_levels": "above 3.46 eV", "formation_energy_in_r2scan_ev": -0.57, "correction_included_in_hse06_ev": 0.31, "bonds_of_the_added_W": "O at 1.92, O at 1.96, O at 1.98, O at 2.07, O at 2.10, O at 2.11 Å", "atoms_with_most_spin": [{"atom": "W105", "spin": 1.47}], "other_minima": [{"uncorrected_energy_over_this_in_hse06_ev": 0.68, "unpaired_electrons": 0}], "unpaired_electrons_tried_in_either_method": [0, 2], "starts": {"HSE06": 3, "r²SCAN": 16}, "largest_force_ev_per_angstrom": 0.024, "relaxed_positions_of_atoms_that_moved_over_0.15_angstrom": {"Ga23": [3.47, 5.34, 7.02], "O84": [2.99, 2.71, 5.36]}}, {"charge": "0", "unpaired_electrons": 3, "carriers": "on or beside the defect", "formation_energy_in_r2scan_ev": 3.05, "bonds_of_the_added_W": "O at 2.02, O at 2.04, O at 2.10, O at 2.11, O at 2.12, O at 2.14 Å", "atoms_with_most_spin": [{"atom": "W105", "spin": 2.18}, {"atom": "O87", "spin": 0.12, "from_the_added_atom_angstrom": 2.0, "bonds": "Ga at 1.82, Ga at 1.90, W at 2.02 Å"}, {"atom": "O72", "spin": 0.12, "from_the_added_atom_angstrom": 2.1, "bonds": "Ga at 1.84, Ga at 1.95, W at 2.12 Å"}, {"atom": "O95", "spin": 0.12, "from_the_added_atom_angstrom": 2.0, "bonds": "Ga at 1.82, Ga at 1.93, W at 2.04 Å"}], "other_minima": [{"uncorrected_energy_over_this_in_hse06_ev": -0.11, "unpaired_electrons": 3, "carriers": "some away from the defect"}, {"uncorrected_energy_over_this_in_hse06_ev": -0.1, "unpaired_electrons": 1, "carriers": "some spread over the cell"}, {"uncorrected_energy_over_this_in_hse06_ev": 0.34, "unpaired_electrons": 1}, {"uncorrected_energy_over_this_in_hse06_ev": 0.38, "unpaired_electrons": 1}], "unpaired_electrons_tried_in_either_method": [1, 3], "starts": {"HSE06": 8, "r²SCAN": 17}, "largest_force_ev_per_angstrom": 0.016, "relaxed_positions_of_atoms_that_moved_over_0.15_angstrom": {"Ga9": [4.68, 8.21, 6.02], "Ga22": [0.62, 3.35, 7.81], "Ga23": [3.29, 5.17, 7.14], "O59": [0.84, 1.59, 7.51], "O63": [10.5, 9.87, 6.32], "O67": [3.66, 0.45, 3.74], "O72": [4.89, 9.13, 1.98], "O73": [5.64, 6.67, 6.13], "O81": [1.41, 4.87, 7.26], "O84": [2.95, 2.72, 5.48], "O95": [3.57, 7.95, 4.61], "O99": [10.03, 3.08, 6.4]}}, {"charge": "−1", "unpaired_electrons": 0, "carriers": "on or beside the defect", "formation_energy_in_r2scan_ev": 6.2, "correction_included_in_hse06_ev": -0.02, "bonds_of_the_added_W": "O at 1.91, O at 1.98, O at 2.02, O at 2.03, O at 2.20, O at 2.25, Ga at 2.58, Ga at 2.65 Å", "other_minima": [{"uncorrected_energy_over_this_in_hse06_ev": 0.05, "unpaired_electrons": 2, "carriers": "some away from the defect"}, {"uncorrected_energy_over_this_in_hse06_ev": 0.1, "unpaired_electrons": 2, "carriers": "some away from the defect"}, {"uncorrected_energy_over_this_in_hse06_ev": 0.17, "unpaired_electrons": 4, "carriers": "some away from the defect"}, {"uncorrected_energy_over_this_in_hse06_ev": 0.17, "unpaired_electrons": 2, "carriers": "some away from the defect"}, {"uncorrected_energy_over_this_in_hse06_ev": 0.3, "unpaired_electrons": 2}], "unpaired_electrons_tried_in_either_method": [0, 2, 4], "starts": {"HSE06": 7, "r²SCAN": 19}, "largest_force_ev_per_angstrom": 0.01, "relaxed_positions_of_atoms_that_moved_over_0.15_angstrom": {"Ga2": [9.44, 6.89, 7.17], "Ga4": [6.96, 9.99, 10.17], "Ga7": [4.88, 2.93, 5.59], "Ga8": [5.27, 7.17, 1.59], "Ga9": [4.55, 8.69, 5.77], "Ga10": [6.86, 2.65, 0.38], "Ga11": [7.13, 1.28, 7.36], "Ga14": [6.35, 5.91, 4.64], "Ga23": [4.04, 5.71, 6.74], "Ga24": [7.68, 8.7, 5.26], "Ga29": [4.58, 3.35, 2.74], "Ga31": [6.09, 0.24, 4.56], "Ga32": [7.94, 8.37, 2.41], "Ga34": [2.56, 0.83, 4.23], "Ga39": [4.62, 0.54, 1.69], "O42": [7.41, 3.11, 7.74], "O43": [3.94, 2.32, 1.32], "O46": [2.37, 10.48, 5.83], "O47": [6.21, 9.54, 5.87], "O48": [7.84, 4.75, 5.06], "O50": [6.4, 0.26, 8.63], "O55": [2.92, 5.46, 5.31], "O56": [3.62, 0.15, 10.48], "O57": [6.41, 3.6, 1.94], "O61": [0.68, 1.42, 4.56], "O62": [8.3, 8.29, 6.89], "O65": [6.14, 1.1, 2.95], "O66": [9.71, 7.74, 2.57], "O67": [4.45, -0.53, 4.44], "O69": [7.76, 9.81, 3.75], "O72": [4.9, 8.91, 1.93], "O73": [5.37, 6.78, 5.95], "O74": [4.42, 6.4, 0.15], "O76": [6.06, 0.87, 0.42], "O78": [10.24, 7.96, 8.4], "O79": [10.58, 3.41, 9.49], "O81": [1.24, 4.98, 7.38], "O82": [8.77, 0.66, 6.96], "O84": [3.68, 2.34, 4.36], "O87": [1.98, 9.6, 1.46], "O93": [5.66, 4.0, 4.27], "O94": [6.15, 1.62, 5.83], "O95": [3.39, 8.0, 4.45], "O101": [8.74, 10.13, 9.43], "W105": [3.2, 9.26, 2.88]}}]}